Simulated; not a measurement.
{"formula": "Li2MnFe(BO3)2", "space_group": "Cc", "property": "relaxed structure and formation energy", "method": {"name": "r²SCAN+U (U = 1.7 eV on Mn and 2.5 eV on Fe)", "program": "dft", "known_error": "On oxides and halides with a U in our tests, it missed measured formation enthalpies by 0.03 eV per atom and volumes by 1% on average. Its competing phases and elements may have used any of our builds. Put on one zero, their energies agreed within 0.13 meV per atom in nine of ten, but about one magnetic run in fifty ended in another state."}, "notes": ["A learned potential took the relaxation's first steps, and DFT finished it. No distortion of lower symmetry was looked for, except any that an order of spins or orbitals brings, so the crystal may be unstable against one.", "The hull is built from a list of measured and predicted phases of these elements, in the same method. Most of those were relaxed by a learned potential and then loosely by DFT, which in a few left the potential's cell as it was.", "The energies of the metals with a U, and of O₂, F₂ and Cl₂, each have a shift that is fitted to measured formation enthalpies.", "A label such as Li1 counts that element's sites, in the structure's order.", "The relaxed crystal is itself among the listed phases, one from the Materials Project.", "Its gap is called direct or indirect in the zone of the magnetic cell, which is twice as large as the crystal's primitive cell and folds its bands.", "In our tests on oxides, the gap in r²SCAN with a U missed measured ones by 0.5 eV on average, and was about as often too wide as too narrow.", "r²SCAN+U can choose the wrong magnetic order, or give one to a crystal that really has none."], "caution": "Some of these results are doubtful; see the notes after them.", "structure": {"cell": {"a": 5.184, "b": 8.931, "c": 10.244, "beta": 91.25}, "sites": [["Li", "4a", 0, 0.0049, 0], ["Li", "4a", 0.1759, 0.4888, 0.2472], ["Mn", "4a", 0.0037, 0.333, 0.5296], ["Fe", "4a", 0.1808, 0.1564, 0.2819], ["B", "4a", 0.0074, 0.3314, 0.0396], ["B", "4a", 0.1717, 0.1693, 0.7881], ["O", "4a", 0.0207, 0.0432, 0.8032], ["O", "4a", 0.0594, 0.3029, 0.7496], ["O", "4a", 0.1111, 0.1917, 0.0694], ["O", "4a", 0.1592, 0.4564, 0.0543], ["O", "4a", 0.2533, 0.1564, 0.4971], ["O", "4a", 0.4343, 0.1616, 0.815]], "relaxed_in": "r²SCAN+U (U = 1.7 eV on Mn and 2.5 eV on Fe)", "before_relaxation": {"source": "a calculated one from the Materials Project", "space_group": "Cc", "cell": {"a": 5.243, "b": 9.048, "c": 10.449, "beta": 91.64}, "sites": [["Li", "4a", 0, 0.0051, 0], ["Li", "4a", 0.1775, 0.4872, 0.2477], ["Mn", "4a", 0.0032, 0.3328, 0.5318], ["Fe", "4a", 0.1816, 0.1568, 0.2835], ["B", "4a", 0.0069, 0.3308, 0.0404], ["B", "4a", 0.174, 0.1708, 0.7893], ["O", "4a", 0.025, 0.0449, 0.804], ["O", "4a", 0.0609, 0.3032, 0.7497], ["O", "4a", 0.1109, 0.1922, 0.0717], ["O", "4a", 0.1566, 0.4559, 0.0552], ["O", "4a", 0.2542, 0.1581, 0.4965], ["O", "4a", 0.4358, 0.1641, 0.818]]}}, "values": {"formation_energy_eV_per_atom": -2.337, "energy_above_hull_meV_per_atom": 2, "band_gap_eV": 3.22, "gap_is_direct": true, "least_direct_gap_eV": 3.22, "density_g_per_cm3": 3.39, "volume_Å3_per_atom": 9.88, "magnetic_order": "antiferromagnetic", "kind_of_order_is_decided_in_this_method": true, "net_moment_μB_per_formula_unit": 0.0, "dimensions_of_bonding": 3, "is_polar": true, "nearest_neighbours_Å": {"B–O": 1.37, "Li–O": 1.89, "Fe–O": 1.98, "Mn–O": 2.06}, "neighbours": {"Li1 and Li2": "4 O at 1.89 to 2.05 Å [LiO₄ tetrahedron, angles 93 to 118°]", "Mn": "5 O at 2.06 to 2.28 Å [MnO₅ trigonal bipyramid]", "Fe": "5 O at 1.98 to 2.23 Å [FeO₅ trigonal bipyramid]", "B1 and B2": "3 O at 1.37 to 1.39 Å", "O1": "1 B at 1.38 Å, 2 Li at 1.89 and 2.05 Å and 1 Fe at 1.98 Å", "O2, O3, O5 and O6": "1 B at 1.38 to 1.39 Å, 1 Li at 1.90 to 1.97 Å, 1 Fe at 2.03 to 2.23 Å and 1 Mn at 2.07 to 2.28 Å", "O4": "1 B at 1.37 Å, 2 Li at 1.91 and 2.00 Å and 1 Mn at 2.06 Å"}, "shortest_distances_of_other_pairs_Å": {"Li–Fe": 2.83, "Li–Mn": 2.87, "Li–Li": 3.06, "Mn–Fe": 3.11}, "lowest_mixture_of_other_formulas": [{"formula": "LiBO2", "space_group": "I-42d", "share_of_atoms": 0.444, "formation_energy_eV_per_atom": -2.636, "structure_is_from": "the Materials Project"}, {"formula": "LiMnBO3", "space_group": "P-6", "share_of_atoms": 0.333, "formation_energy_eV_per_atom": -2.437, "structure_is_from": "the Materials Project"}, {"formula": "MnFe2O4", "space_group": "Fd-3m", "share_of_atoms": 0.194, "formation_energy_eV_per_atom": -1.826}, {"formula": "Fe", "share_of_atoms": 0.028}], "energy_above_that_mixture_meV_per_atom": 2}, "notes_on_the_results": {"notes": ["Through its 4 O, Li1 shares an edge with 1 Fe, and corners with 2 Li (Li–O–Li 102 to 104°), 3 Mn, 1 Fe and 4 B. Through its 4 O, Li2 shares an edge with 1 Mn, and corners with 2 Li (Li–O–Li 102 to 104°), 1 Mn, 3 Fe and 4 B. Through its 5 O, Mn shares edges with 1 Li and 2 Fe, and corners with 4 Li and 5 B. Through its 5 O, Fe shares edges with 1 Li and 2 Mn, and corners with 4 Li and 5 B. Through its 3 O, B1 shares corners with 4 Li, 3 Mn and 2 Fe. Through its 3 O, B2 shares corners with 4 Li, 2 Mn and 3 Fe.", "The formation energy is relative to bcc Li, Mn's fitted energy, Fe's fitted energy, α-rhombohedral B and O₂'s fitted energy.", "Another structure of this formula, one from the Materials Project in space group P1, lies 1 meV per atom above the crystal, which counts as a tie, and has nearly the same volume.", "The lowest calculated mixture of competing phases rests on the fitted energy of Fe, with which that metal's compounds are usually off by 0.1 eV for each of its atoms, and seldom by over 0.3. Alloys and other metal-rich compounds of Fe are left out in r²SCAN+U, and one of them might lower the mixture.", "Occupations of the d shells' natural orbitals, out of 1 for each spin, with U = 2.5 eV on Fe and 1.7 eV on Mn: Mn, majority 1.00 × 2, 0.99 × 3 and minority 0.09, 0.07, 0.06, 0.03 × 2; Fe, majority 1.00 × 3, 0.99 × 2 and minority 0.98, 0.10, 0.07, 0.06, 0.04.", "The electrons with a U may settle in several states, and this is the lowest that a search found in this cell."]}, "run_times": {"relaxation_and_ground_state": ["The learned potential PET-OMat, first guess at the structure, which DFT may not use (24 atoms): 20 s on 4 vCPUs (Intel Xeon).", "r²SCAN+U single point, 5 runs (24 atoms, 42 k-points, spin-polarised): from 39 s (light settings) to 83 s on 4 vCPUs (Intel Xeon), summing to 4.5 min.", "r²SCAN+U single point, 15 runs (spin-polarised): from 10 s (48 atoms, 12 k-points, light settings) to 55 s (48 atoms, 90 k-points) on 16 vCPUs (Intel Xeon), summing to 6.1 min.", "r²SCAN+U search for the lowest filling of the orbitals, 2 runs (spin-polarised, light settings): 65 s (48 atoms, 6 k-points) and 2.2 min (24 atoms, 12 k-points) on 4 vCPUs (Intel Xeon).", "r²SCAN+U relaxation (24 atoms, 42 k-points, spin-polarised, 6 steps): 27 s on 16 vCPUs (Intel Xeon).", "r²SCAN+U single point with band energies, 2 runs (48 atoms, 90 k-points, spin-polarised): 65 s (bands at 19 k-points) and 2.3 min (bands at 75 k-points) on 16 vCPUs (Intel Xeon).", "Together these used 3.2 vCPU-hours."]}}